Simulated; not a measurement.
{"formula": "SiSe2", "space_group": "Ibam", "property": "quasiparticle band gap", "method": {"name": "G₀W₀ from r²SCAN, without phonons or spin–orbit coupling, but for the values that name the coupling", "program": "dft", "known_error": "In our tests on 44 semiconductors without heavy atoms, none an oxide, G₀W₀ from r²SCAN missed the measured band gap by 0.15 eV on average, and was more often too wide."}, "notes": ["Those differ slightly, which adds to the error of any difference between the runs, and can by itself fail a check.", "For the gap with spin–orbit coupling, each band edge is moved as the coupling moves it in r²SCAN.", "Excitons absorb light below this gap: by some tens of meV in a covalent semiconductor, by up to several tenths of an eV in an oxide, and by 1 to 4 eV where molecular ions or separate groups, such as NO₂⁻ or VO₄³⁻, hold them.", "The DFT code gives the quasiparticle levels, and our own scripts extrapolate them in plane waves and k-points and interpolate them onto a denser mesh of k-points.", "Coordinates of k are in the reciprocal axes of the conventional cell.", "The remaining notes are on the crystal's structure and ground state.", "A real form can lie above another if it is made at high pressure or temperature. DFT can also misrank two forms, as r²SCAN puts rutile above anatase, and hcp Co above bcc."], "caution": "The crystal's structure or ground state is in some doubt; see the notes after the results.", "structure": {"cell": {"a": 5.999, "b": 9.57, "c": 5.849}, "sites": [["Si", "4a", 0, 0, 0.25], ["Se", "8j", 0.2146, 0.1244, 0]], "relaxed_in": "r²SCAN+rVV10", "starting_structure": "a measured one from the Crystallography Open Database"}, "values": {"band_gap_eV": 3.49, "gap_type": "indirect", "valence_top_at": "near k = (0.6, 0, 0)", "conduction_bottom_at": "zone-boundary point k = (0, 1, 0)", "least_direct_gap_eV": 3.73, "least_direct_gap_at": "zone-boundary point k = (0, 1, 0)", "numerical_error_eV": 0.06, "quasiparticle_weight_at_valence_top": 0.78, "quasiparticle_weight_at_conduction_bottom": 0.8, "gap_between_the_same_states_in_r²SCAN_eV": 2.04, "gap_between_the_same_states_with_bare_exchange_eV": 8.5, "band_gap_with_spin_orbit_eV": 3.49, "least_direct_gap_with_spin_orbit_eV": 3.73}, "measured": ["Measured on SiSe2 (phase not stated): band gap 2.4 eV."], "ground_state": {"method": "r²SCAN+rVV10", "program": "dft", "energy_above_hull_meV_per_atom": 15, "band_gap_eV": 2.01, "magnetic_order": "none"}, "notes_on_the_results": {"notes": ["G₀W₀ starts from r²SCAN without rVV10, whose gap on this structure is 2.04 eV.", "On 36 k-points, with the screening and the empty bands cut off at 100 eV, G₀W₀'s gap is an unconverged 3.30 eV. Extrapolating the mesh, from 16 and 36 points, changes that by +0.03 eV. Extrapolating the basis, by runs with harder PAW files and cutoffs of up to 260 eV on a coarser mesh, and by a remainder that is fitted to higher cutoffs in small cells, changes it by +0.16 eV. An edge lies between the mesh's points, where the correction is interpolated. The numerical error is about ±0.06 eV, mostly from the basis.", "Spin–orbit coupling changes r²SCAN's gap by under 0.02 eV.", "The remaining notes are on the crystal's structure and ground state.", "The crystal lies 15 meV per atom above another structure of this formula, one built by analogy with a form of SiS₂, in space group P2_1/c, whose strongest bonds, judged by their lengths, form layers."]}, "run_times": {"this_property": ["G₀W₀@r²SCAN quasiparticle energies with their ground state, 3 runs (6 atoms, 417 bands, 100 eV screening cutoff): from 9 s (4 k-points) to 22 s (36 k-points) on 4 vCPUs (Intel Xeon), summing to 42 s.", "G₀W₀@r²SCAN quasiparticle energies with their ground state, 3 runs (6 atoms, 4 k-points): from 46 s (446 bands, 105 eV screening cutoff) to 6.0 min (1,634 bands, 260 eV screening cutoff) on 4 vCPUs (Intel Xeon), summing to 8.8 min.", "r²SCAN+rVV10 single point with band energies, 2 runs (6 atoms, 72 k-points): 4 s (bands at 12 k-points) and 4 s (bands at 1 k-point) on 4 vCPUs (Intel Xeon).", "r²SCAN single point, 2 runs (6 atoms): 4 s (72 k-points) and 8 s (245 k-points) on 4 vCPUs (Intel Xeon 6975P-C).", "r²SCAN single point with band energies, 3 runs (6 atoms, 72 k-points): from 5 s (bands at 1 k-point) to 15 s (bands at 78 k-points) on 4 vCPUs, summing to 26 s.", "r²SCAN+SOC single point with band energies (6 atoms, 72 k-points, with a search for the band edges over many further k-points): 8 s on 16 vCPUs (Intel Xeon).", "Together these used 43 vCPU-minutes."]}}